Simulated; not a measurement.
{"formula": "Sc4Mo2C3S3", "space_group": "C2/c", "property": "Bader charges", "method": {"name": "r²SCAN, with Bader's analysis of the density", "program": "our DFT code", "known_error": "In our tests on over 100 crystals, our DFT code's and VASP's mean charges of an element differed by 0.01 e in the median, and by about 0.3 e at most, in perchlorates, where our DFT code's match a calculation with all the electrons."}, "notes": ["Sites are numbered by element in the order of the structure's list, and are given only where an element's atoms differ by 0.05 e or more.", "A Bader charge is not an oxidation state: in a salt it's usually smaller, and in an alloy it also counts how the atoms share the space.", "Our own script averages the atoms' charges, and gives any maximum of the density on a bond between two like atoms of a non-metal or metalloid to those atoms.", "Electrons between the atoms, as in an electride, count as an atom's unless the density has a maximum there."], "caution": "The crystal's structure or ground state is in some doubt; see the notes after the results.", "structure": {"cell": {"a": 9.98, "b": 5.799, "c": 12.124, "beta": 105.55}, "sites": [["Sc", "8f", 0.119, 0.0737, 0.1062], ["Sc", "8f", 0.2102, 0.088, 0.3936], ["Mo", "8f", 0.0638, 0.4093, 0.9158], ["C", "4c", 0.25, 0.25, 0], ["C", "8f", 0.0796, 0.2608, 0.4999], ["S", "4e", 0, 0.8922, 0.25], ["S", "8f", 0.1585, 0.4255, 0.2511]], "relaxed_in": "r²SCAN", "starting_structure": "a calculated one from the Open Quantum Materials Database"}, "values": {"mean_charges_e": {"Sc": 1.71, "Mo": 1.25, "C": -1.83, "S": -1.28}, "charges_of_unlike_sites_e": {"C1": -1.8, "C2": -1.85}, "mean_basin_volumes_Å3": {"Sc": 9.5, "Mo": 13.4, "C": 14.0, "S": 20.8}}, "ground_state": {"method": "r²SCAN", "program": "our DFT code", "energy_above_hull_meV_per_atom": 70, "magnetic_order": "none"}, "notes_on_the_results": {"notes": ["The remaining notes are on the crystal's structure and ground state.", "The ground state's bands, in r²SCAN, touch or overlap only slightly, and that functional can close a real gap."]}, "run_times": {"this_property": ["Our DFT code, r²SCAN single point with Bader charges (24 atoms, 288 k-points): 24 s on 16 vCPUs (AMD EPYC)."]}}